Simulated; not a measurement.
{"formula": "YbMg", "space_group": "Pm-3m", "property": "plasma frequency and Fermi velocity", "method": {"name": "r²SCAN", "program": "The DFT code and BoltzTraP2 26.3.1", "known_error": "In our tests on 28 metals, its plasma frequencies missed the measured ones by 13% in the median and were mostly too high, most of all in the magnets Fe and FeSn, at 1.7 and 2.6 times the measured."}, "notes": ["BoltzTraP2 interpolated the bands from 819 irreducible k-points. The sums over the Fermi surface are at 300 K, without spin–orbit coupling. The plasma frequency is Drude's, unscreened. All electrons are taken to have one mean free path λ, which isn't calculated. Correlations that make electrons heavier are left out.", "The remaining notes are on the crystal's structure and ground state.", "r²SCAN binds trivalent Yb too weakly, by about 0.6 eV for each Yb atom beyond its usual error, and divalent YbCl₂ by 0.4, in our tests against measurement. It also puts Yb's filled 4f levels too high, which narrows the gap of a compound of divalent Yb or closes it."], "caution": "The crystal's structure or ground state is in some doubt; see the notes after the results.", "structure": {"cell": {"a": 3.857}, "sites": [["Yb", "1a", 0, 0, 0], ["Mg", "1b", 0.5, 0.5, 0.5]], "relaxed_in": "r²SCAN", "starting_structure": "a calculated one from the Alexandria database"}, "values": {"plasma_frequency_eV": 4.41, "rms_fermi_velocity_1e5_m_per_s": 4.26, "resistivity_times_mean_free_path_1e-16_ohm_m2": 12.5}, "ground_state": {"method": "r²SCAN", "program": "dft", "energy_above_hull_meV_per_atom": 2, "magnetic_order": "none"}, "notes_on_the_results": {"notes": ["On their own k-mesh, these sums have 1.18 states per eV and atom at the Fermi level.", "The remaining notes are on the crystal's structure and ground state.", "Spin–orbit coupling takes the ground state's density of states at the Fermi level from 1.16 to 2.03 per eV per atom. So large a change may come from a sharp peak, and is then unreliable."]}, "run_times": {"this_property": ["r²SCAN single point with band energies, 7 runs (2 atoms, 686 k-points): from 5 s (bands at 60 k-points) to 10 s (bands at 819 k-points) on 4 vCPUs (Intel Xeon), summing to 52 s.", "BoltzTraP2, band interpolation and Boltzmann transport, 4 runs (2 atoms, 10 bands): from 20 s (330 irreducible k-points) to 28 s (819 irreducible k-points) on 4 vCPUs, summing to 1.7 min.", "Together these used 10 vCPU-minutes."]}}